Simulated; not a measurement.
{"formula": "PbSe", "space_group": "Fm-3m", "property": "a dopant's or impurity's charge states, levels and formation energy", "of": {"defect": "interstitial Cu"}, "series": ["Guests between the atoms in PbSe (Fm-3m)", "Cu between the atoms in different crystals"], "results": {"r²SCAN+rVV10": {"method": {"name": "r²SCAN+rVV10 supercell at one k-point, searched from several starting structures in PBEsol, corrected for its size, and set against HSE06's band edges, with the energies of the states that are stable or nearly so from a larger supercell of 128 atoms at four k-points", "program": "VASP 6.6.1 for the supercells and the alignment of the band edges, and our DFT code for the host's permittivities, gap in HSE06 and competing phases, with our own scripts for the search, the relaxations and the size correction", "known_error": "As it's run here, against 10 measured levels of interstitials (all in Si or Ge), this method was 0.08 eV off on average, or 7% of the gap (18% at worst), where guessing mid-gap is 27% off. Any that it didn't find in the gap (2) count as at its edge. That passed our mark. For impurities of all sorts it missed our pass mark in Ge, since it lacked over a fifth of the levels and it often mistook the change from one guest to another: 29 levels were 24% of the gap off on average, and mostly too high. The tests of the method as it's run here weren't blind: the calculation, and our rules for which values count, were refined after results on those cases had been seen, though nothing was fitted to them. Formation energies were checked only for 8 interstitial 3d metals in Si, and were 0.43 eV (16%) from measured ones on average, and mostly too low.", "formation_energies": "They are VASP's, all lowered by 0.01 eV, which is our DFT code's difference from it on single points at a charge of +1, each with its own elements. That is because VASP's PAW files here are lighter."}, "values": {"host_band_gap_in_HSE06_eV": 0.72, "stable_charges": [1, 0], "transition_levels": [{"charges": "+1/0", "rests_on": "a hydrogen-like model with r²SCAN's band mass", "above_valence_band_eV": 0.72, "below_conduction_band_eV": 0.0, "kind": "shallow donor"}], "formation_energy_with_fermi_level_at_valence_band_top_eV": {"+1": 0.51, "0": 1.23}, "formation_energy_with_fermi_level_in_mid_gap_eV": 0.87, "growth_for_these_energies": {"favours_the_defect": "most", "chemical_potentials_from_elements_at_0_K_eV": {"Cu": 0.0}, "in_equilibrium_with": ["elemental Cu"]}}, "bader_charges": {"method": "Bader's partition of r²SCAN+rVV10's density in our DFT code, on VASP's structures and spins, in units of e. They are usually much smaller than formal charges.", "by_the_cell's_charge": {"+1": {"guest": 0.33, "nearest_neighbours": [{"element": "Pb", "count": 4, "mean_charge": 0.93, "in_the_perfect_crystal": 0.96}, {"element": "Se", "count": 4, "mean_charge": -0.91, "in_the_perfect_crystal": -0.96}]}}}, "second_code": {"method": "Our DFT code repeated the stable states in r²SCAN+rVV10 as single points on VASP's structures and spins, with its own PAW files and its own energies of the elements. It then searched each for a lower electronic state, with the spin free and the atoms held. The structures, the band edges, any change in a larger supercell and any hydrogen-like estimate are taken from the first calculation, so those aren't checked.", "formation_energy_from_the_elements_in_mid_gap": {"VASP_eV": 0.87, "dft_eV": 0.87, "difference_as_percent": -0.6}, "search_by_charge": {"+1": "It found no state more than 0.05 eV lower."}}}, "HSE06": {"method": {"name": "HSE06 supercell at one k-point, with the atoms relaxed from where r²SCAN+rVV10 left them after a search in PBEsol, and corrected for its size, with r²SCAN+rVV10's changes of energy in a larger supercell of 128 atoms at four k-points", "program": "Our DFT code, after the semilocal runs in VASP 6.6.1, with our own scripts for the search, the relaxations and the size correction", "known_error": "As it's run here, against 9 measured levels of interstitials (all in Si or Ge), this method was 0.13 eV off on average, or 12% of the gap (28% at worst), where guessing mid-gap is 26% off. Any that it didn't find in the gap (2) count as at its edge. That missed our pass mark, since it lacked over a fifth of the levels. It gave no value for 1 more. For impurities of all sorts it missed our pass mark in Ge, since it lacked over a fifth of the levels and it often mistook the change from one guest to another: 30 levels were 24% of the gap off on average, and mostly too high. The tests of the method as it's run here weren't blind: the calculation, and our rules for which values count, were refined after results on those cases had been seen, though nothing was fitted to them."}, "values": {"host_band_gap_eV": 0.72, "stable_charges": [1, 0], "transition_levels": [{"charges": "+1/0", "rests_on": "a hydrogen-like model with r²SCAN's band mass", "above_valence_band_eV": 0.72, "below_conduction_band_eV": 0.0, "kind": "shallow donor"}]}}, "DD-RSH-CAM": {"method": {"name": "DD-RSH-CAM supercell at one k-point, with the atoms relaxed from where r²SCAN+rVV10 left them after a search in PBEsol, and corrected for its size, with r²SCAN+rVV10's changes of energy in a larger supercell of 128 atoms at four k-points", "program": "Our DFT code, after the semilocal runs in VASP 6.6.1, with our own scripts for the search, the relaxations and the size correction", "known_error": "As it's run here, against 9 measured levels of interstitials (all in Si or Ge), this method was 0.23 eV off on average, or 20% of the gap (54% at worst), and mostly too high, where guessing mid-gap is 26% off. Any that it didn't find in the gap (2) count as at its edge. That missed our pass mark, since it lacked over a fifth of the levels. It gave no value for 1 more. For impurities of all sorts it missed our pass mark in Ge, since it lacked over a fifth of the levels and it often mistook the change from one guest to another: 30 levels were 23% of the gap off on average, and mostly too high. The tests of the method as it's run here weren't blind: the calculation, and our rules for which values count, were refined after results on those cases had been seen, though nothing was fitted to them."}, "values": {"host_band_gap_eV": 0.54, "stable_charges": [1, 0], "transition_levels": [{"charges": "+1/0", "rests_on": "a hydrogen-like model with r²SCAN's band mass", "above_valence_band_eV": 0.54, "below_conduction_band_eV": 0.0, "kind": "shallow donor"}]}}}, "agreement": "The functionals r²SCAN+rVV10, HSE06 and DD-RSH-CAM agree that this defect can turn positive (a donor level), and that it is stable at a charge of +1 and 0. A level counts here however deep it is, and needn't dope the crystal. The one level that can be compared is (+1/0): r²SCAN+rVV10, HSE06 and DD-RSH-CAM make it shallow by the same hydrogen-like model, and differ by under 1% of the gap. These results aren't independent: the hybrids start from r²SCAN+rVV10's structures and spins, or from each other's, and try no other charge, and r²SCAN+rVV10 takes HSE06's band edges.", "formation_energy_from_the_elements_in_mid_gap": {"about": "The guest comes from its element at 0 K, and any atom that it replaces returns to its own, so no compound limits their chemical potentials. The Fermi level is in the middle of HSE06's gap, and each method has its own lowest charge there. The elements have r²SCAN's structures and magnetic orders in each method, but for weak moments and moves worth under 0.05 eV, and any change that r²SCAN found in a larger supercell is added in each. Unless it's noted otherwise, the r²SCAN and rev-vdW-DF2 values are VASP's, shifted by our DFT code's difference from it on single points in r²SCAN. The HSE06 value comes from the same code and supercells as its levels, with no dispersion forces. The rev-vdW-DF2 value comes from single points in VASP on r²SCAN's structures and spins, at each charge within 0.5 eV of the lowest in r²SCAN. HSE06's and rev-vdW-DF2's formation energies haven't been checked against measurements.", "r²SCAN+rVV10": {"program": "VASP, shifted towards our DFT code", "charge": 1, "energy_eV": 0.87}, "HSE06": {"program": "our DFT code", "charge": 1, "energy_eV": 0.62, "by_charge_with_fermi_level_at_valence_band_top_eV": {"+1": 0.26}}, "rev-vdW-DF2": {"program": "VASP, shifted towards our DFT code", "charge": 1, "energy_eV": 0.86}, "agreement": {"on_the_sign": "they agree", "spread_eV": 0.25, "spread_as_percent_of_the_mean_size": 32}}, "explaining_quantities": {"about": "These are for the first supercell, and the charges that came out stable, except those whose energy is only an estimate. Each functional relaxes from the last one's structure, and stops once it's predicted to gain under 8 meV more (16 in r²SCAN, after its first step), so distances may be a few hundredths of an Å off its own minimum, or still the last one's. One k-point can split bonds that should be equal, by as much as 6% for a soft centre in a narrow gap, and so a splitting of that size doesn't show a real distortion. A guest's move off its site may be false too. Orbitals are Kohn–Sham ones at the supercell's one k-point, which misses the band edges, and count from that functional's own valence-band top with no correction for the cell's charge, so they aren't transition levels. The nearest atoms needn't all be bonded.", "host_band_edges_on_r²SCAN+rVV10's_structure_with_the_mean_potentials_aligned": {"r²SCAN+rVV10": {"valence_band_top_eV": 0.0, "conduction_band_bottom_eV": 0.57}, "HSE06": {"valence_band_top_eV": -0.12, "conduction_band_bottom_eV": 0.6}}, "host_static_permittivity_in_r²SCAN_principal_values": [215.4, 215.4, 215.4], "r²SCAN+rVV10": {"moments_and_shares": "within VASP's atomic spheres", "by_charge": {"+1": {"no_atom_moved_in_this_functional": true, "nearest_atoms_Å": {"Se": [2.5, 2.52, 2.53, 2.54], "Pb": [2.9, 2.9, 2.91, 2.93]}, "largest_move_of_a_host_atom_Å": 0.26, "the_cell's_moment_μB": 0, "highest_filled_orbital": {"eV": -0.34, "percent_on_the_guest": 4}, "lowest_empty_orbital": {"eV": 0.83, "percent_on_the_guest": 3}}}}, "HSE06": {"moments_and_shares": "Hirshfeld's and Voronoi's, in our DFT code", "by_charge": {"+1": {"nearest_atoms_Å": {"Se": [2.52, 2.53, 2.55, 2.55], "Pb": [2.91, 2.91, 2.92, 2.93]}, "largest_move_of_a_host_atom_Å": 0.27, "the_cell's_moment_μB": 0, "highest_filled_orbital": {"eV": -0.39, "percent_on_the_guest": 1}, "lowest_empty_orbital": {"eV": 1.01, "percent_on_the_guest": 2}}}}, "DD-RSH-CAM": {"moments_and_shares": "Hirshfeld's and Voronoi's, in our DFT code", "by_charge": {"+1": {"nearest_atoms_Å": {"Se": [2.54, 2.56, 2.57, 2.58], "Pb": [2.91, 2.91, 2.92, 2.93]}, "largest_move_of_a_host_atom_Å": 0.27, "the_cell's_moment_μB": 0, "highest_filled_orbital": {"eV": -0.42, "percent_on_the_guest": 1}, "lowest_empty_orbital": {"eV": 0.83, "percent_on_the_guest": 2}}}}}, "structure": {"host": {"relaxed_in": "r²SCAN+rVV10", "relaxed_by": "our DFT code", "cell": {"a": 6.141}, "sites": [["Pb", "4a", 0, 0, 0], ["Se", "4b", 0.5, 0.5, 0.5]], "starting_structure": "a measured one from the Crystallography Open Database"}, "defect_in_r²SCAN+rVV10": {"supercell_vectors_Å": [[9.211, 0.0, -9.211], [0.0, 9.211, -9.211], [9.211, 9.211, 0.0]], "the_16_nearest_atoms_from_the_guest_by_charge_Å": {"+1": [["Se", -1.46, 1.4, 1.46], ["Se", 1.48, 1.4, -1.48], ["Se", 1.47, -1.47, 1.45], ["Se", -1.45, -1.47, -1.48], ["Pb", 1.69, 1.67, 1.67], ["Pb", -1.67, 1.66, -1.69], ["Pb", -1.66, -1.72, 1.66], ["Pb", 1.68, -1.72, -1.68], ["Pb", -1.52, 4.56, 1.52], ["Pb", 1.54, 4.55, -1.55], ["Pb", -1.54, 1.5, 4.59], ["Pb", -4.59, 1.51, 1.53], ["Pb", 1.54, -1.57, 4.59], ["Pb", 4.61, 1.5, -1.56], ["Pb", -4.59, -1.57, -1.55], ["Pb", 1.55, 1.5, -4.61]]}}}, "notes": {"on all the methods": ["Charges from +3 to −1 were calculated, in a supercell of 54 atoms whose images lie 13.0 Å apart. There, at one mean-value k-point, away from Γ, VASP relaxed 31 defect structures with PBEsol, and then, with r²SCAN+rVV10, the best at each charge that the defect held. A relaxation stops, often at its first step in the second functional, once it is predicted to gain under 4 meV more in the first or 8 meV in the second (16 after its first step), and that gain is counted. One that runs out of steps may have up to 50 meV left. The size correction (after Kumagai and Oba) uses a static permittivity of over 200. Of the structures in PBEsol, 24 began from random places, at a charge of +1. An earlier best structure at each such charge was also relaxed further in PBEsol, towards a tolerance of 0.2 meV. Where PBEsol left other forms near the best there, the lowest few were relaxed in r²SCAN+rVV10 too. That stage found no clearly lower state that is counted. Since the first supercell's size can decide between close structures, one more of them, at a charge of +1, was relaxed in r²SCAN+rVV10 in a larger one too. No clearly lower state came of that.", "Only its likeliest places and some random ones were calculated, so a lower one may have been missed.", "A guest that takes a host atom's site, and leaves that atom between the others, can count as this defect too, but the search often misses such forms. The values aren't compared with those of the two as separate defects, which may cost less.", "Only the nearest neighbours are listed, so longer bonds may be left out.", "Every value leaves out spin–orbit coupling, which in r²SCAN+rVV10 narrows the host's gap by 0.54 eV (95%).", "The host was relaxed with its symmetry kept. On a coarser k-mesh that both codes took, VASP's gap with the supercell's PAW files differs from our DFT code's in HSE06 by +0.020 eV (+2.7%), and in DD-RSH-CAM by +0.061 eV (+11.4%). The conduction-band bottom is set by our DFT code's gap, so depths below it from VASP's cells would change by as much against VASP's own.", "DD-RSH-CAM's share of exact exchange comes from the electronic permittivity in r²SCAN, and wasn't made self-consistent. Fitted to the screening in the random-phase approximation on r²SCAN's bands, its inverse range is 1.19 Å⁻¹.", "Spin–orbit coupling closes the host's gap in r²SCAN, or nearly does, and may invert its bands, so that gap's change may understate how far the edges move.", "The search can still miss a lower structure. In 91 settled defects of a random sample, twelve further random starting structures at each charge that they held lowered the least energy at some Fermi level by over 0.1 eV in 11, in r²SCAN's first supercell. The median of those falls was 0.4 eV (17% of the gap), and the largest 1.9 eV. Counting unstable charges too, 27 of 424 states fell by over 0.1 eV. This record's search had one more round than was tested there, and how often that still misses a structure wasn't measured.", "To scale any error here, 0.1 eV is 14% of this crystal's gap in HSE06. The tests and other runs of ours that the methods' notes cite mostly used earlier builds of the programs."], "on r²SCAN+rVV10": ["Aligned by the mean electrostatic potential, HSE06's valence-band top lies 0.12 eV below r²SCAN+rVV10's, and its conduction-band bottom 0.03 eV above r²SCAN+rVV10's, whose gap is 0.57 eV with the supercell's settings. Unless it is said below, a deep level stays put while those edges move, so its depth changes by that edge's shift.", "With r²SCAN+rVV10, VASP also relaxed the states that are stable or nearly so in a larger supercell, of 128 atoms whose images lie 17.4 Å apart, and corrected them likewise. That changed their energies by +0.01 eV at +1. In that cell they and the perfect crystal were last relaxed with four k-points in place of one, which by itself changed their energies by up to 0.01 eV. The results include those changes, while the structures are the first cell's. Any other charge takes the change of the nearest one that was repeated. Counting from the valence-band top, the first cell alone gave (+1/0) shallow, under 0.01 eV from the conduction-band bottom by a hydrogen-like model.", "The level (+1/0) is shallow: no deeper state of its electron was found by a search that began in PBEsol, and a hydrogen-like model with a calculated band mass of 0.17 free-electron masses binds it by under 0.01 eV.", "At a charge of +1, it has 4 Se at 2.50 to 2.54 Å and 4 Pb at 2.90 to 2.93 Å.", "Where Cu has a partly filled d or f shell, its levels are less sure, since r²SCAN misplaces such a shell.", "The chemical potentials rest on energies at 0 K in r²SCAN+rVV10, by our DFT code, of the elements, the host and any competing phases, each relaxed within its symmetry and searched for lower magnetic states in small cells. Those phases were picked from lists of known and predicted crystals by earlier calculations and learned potentials' estimates, so one may have been missed. Unmeasured cells that seem to be only the host with a little of the guest weren't counted."], "on HSE06": ["Our DFT code then relaxed the perfect cell and two of the defect's structures in HSE06, on the same lattice but without dispersion forces. The perfect cell's atoms hardly moved. The valence-band top is the perfect cell's highest level, moved by HSE06's step from its k-point to the true top, and the gap of 0.7 eV is HSE06's by our DFT code.", "At each structure's end our DFT code searched for a lower electronic state, with the net spin free. The atoms were held in that search, so it can miss a state that is lower only once they have moved. For the states that count it found none more than 0.03 eV lower.", "With r²SCAN+rVV10, VASP also relaxed the states that are stable or nearly so in a larger supercell, of 128 atoms whose images lie 17.4 Å apart, and corrected them likewise. That changed their energies by +0.01 eV at +1. In that cell they and the perfect crystal were last relaxed with four k-points in place of one, which by itself changed their energies by up to 0.01 eV. HSE06 wasn't run in that cell, and its energies at those charges are given the same changes. Any other charge takes the change of the nearest one that was repeated.", "As the Fermi level rises through the gap, the defect's charge goes from +1 to 0. (+1/0) is shallow: no deeper state of its electron was found, and a hydrogen-like model with a calculated band mass of 0.17 free-electron masses binds it by under 0.01 eV. No negative state was found to be stable in the gap.", "Counting from the valence-band top, the study from r²SCAN+rVV10's energies, in the same gap, has (+1/0) shallow, under 0.01 eV from the conduction-band bottom by a hydrogen-like model.", "At a charge of +1, it has 4 Se at 2.52 to 2.55 Å and 4 Pb at 2.92 Å.", "In HSE06 some of the charge is in a band at a charge of 0, so that state is left out.", "The defect's own relaxation in HSE06 gained 0.01 eV at +1.", "Where Cu has a partly filled d or f shell, its levels are less sure, since its starting structures and spins come from semilocal functionals, and a hybrid too can misplace such a shell.", "These further numbers aren't settled. A state at a charge of 0 isn't counted, since some of the charge is in a band. If it is counted, then by HSE06's own states, at +1 and 0, (+1/0) lies 0.17 eV inside the conduction band. The energy of so spread an electron depends on the cell. At its one k-point, the perfect crystal's lowest empty level lies 0.36 eV above the conduction-band bottom, and the electron gains up to 0.08 eV by exchange with itself.", "A shallow level's depth isn't the hybrid's own, since the model takes the mass and permittivity that the study in r²SCAN used."], "on DD-RSH-CAM": ["Our DFT code then relaxed the perfect cell and two of the defect's structures in DD-RSH-CAM, on the same lattice but without dispersion forces. The perfect cell's atoms hardly moved. The valence-band top is the perfect cell's highest level, moved by DD-RSH-CAM's step from its k-point to the true top, and the gap of 0.5 eV is DD-RSH-CAM's by our DFT code. DD-RSH-CAM's share of exact exchange falls from 100% at short range to 6% at long range, which is the inverse of the crystal's electronic permittivity, and is half way between at 0.4 Å.", "At each structure's end our DFT code searched for a lower electronic state, with the net spin free. The atoms were held in that search, so it can miss a state that is lower only once they have moved. For the states that count it found none more than 0.03 eV lower.", "With r²SCAN+rVV10, VASP also relaxed the states that are stable or nearly so in a larger supercell, of 128 atoms whose images lie 17.4 Å apart, and corrected them likewise. That changed their energies by +0.01 eV at +1. In that cell they and the perfect crystal were last relaxed with four k-points in place of one, which by itself changed their energies by up to 0.01 eV. DD-RSH-CAM wasn't run in that cell, and its energies at those charges are given the same changes. Any other charge takes the change of the nearest one that was repeated.", "As the Fermi level rises through the gap, the defect's charge goes from +1 to 0. (+1/0) is shallow: no deeper state of its electron was found, and a hydrogen-like model with a calculated band mass of 0.17 free-electron masses binds it by under 0.01 eV. No negative state was found to be stable in the gap.", "Counting from the valence-band top, the study from r²SCAN+rVV10's energies, in HSE06's gap of 0.7 eV, has (+1/0) shallow, under 0.01 eV from the conduction-band bottom by a hydrogen-like model.", "At a charge of +1, it has 4 Se at 2.54 to 2.58 Å and 4 Pb at 2.92 Å.", "In DD-RSH-CAM some of the charge is in a band at a charge of 0, so that state is left out.", "The defect's own relaxation in DD-RSH-CAM gained 0.03 eV at +1.", "Where Cu has a partly filled d or f shell, its levels are less sure, since its starting structures and spins come from semilocal functionals, and a hybrid too can misplace such a shell.", "These further numbers aren't settled. A state at a charge of 0 isn't counted, since some of the charge is in a band. If it is counted, then by DD-RSH-CAM's own states, at +1 and 0, (+1/0) lies 0.17 eV inside the conduction band. The energy of so spread an electron depends on the cell. At its one k-point, the perfect crystal's lowest empty level lies 0.36 eV above the conduction-band bottom, and the electron gains up to 0.10 eV by exchange with itself.", "A shallow level's depth isn't the hybrid's own, since the model takes the mass and permittivity that the study in r²SCAN used."]}, "run_times": ["HSE06 single point, with a search for lower states, in our DFT code (54 atoms): 352 s on 8 vCPUs (AMD EPYC).", "HSE06 relaxation, with a search for lower states, in our DFT code, 3 runs (54 to 55 atoms): 225 to 1,176 s each on 8 vCPUs (AMD EPYC, Intel Xeon).", "HSE06 band edges of the host in our DFT code (2 atoms): 8 s on 16 vCPUs (AMD EPYC).", "DD-RSH-CAM single point, with a search for lower states, in our DFT code (54 atoms): 662 s on 8 vCPUs (Intel Xeon).", "DD-RSH-CAM relaxation, with a search for lower states, in our DFT code, 3 runs (54 to 55 atoms): 717 to 1,107 s each on 8 vCPUs (Intel Xeon).", "DD-RSH-CAM band edges of the host in our DFT code (2 atoms): 8 s on 16 vCPUs (AMD EPYC).", "HSE06 single point of a reference in our DFT code (1 atoms): 14 s on 8 vCPUs (AMD EPYC).", "r²SCAN+rVV10 single point, with a search for lower states, in our DFT code, 2 runs (54 to 55 atoms): 60 to 83 s each on 8 vCPUs (AMD EPYC, Intel Xeon).", "r²SCAN+rVV10 single point of a reference in our DFT code (1 atoms): 3 s on 8 vCPUs (AMD EPYC)."]}